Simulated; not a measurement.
{"formula": "Zr6Zn23As", "space_group": "Fm-3m", "property": "relaxed structure and formation energy", "method": {"name": "r²SCAN", "program": "dft", "known_error": "On alloys and other crystals with few anions or none in our tests, it missed measured formation enthalpies by 0.05 eV per atom and volumes by 1.5% on average. Its competing phases and elements may have used any of our builds. Put on one zero, their energies agreed within 0.13 meV per atom in nine of ten, but about one magnetic run in fifty ended in another state."}, "notes": ["A learned potential took the relaxation's first steps, and DFT finished it. No distortion of lower symmetry was looked for, except any that an order of spins or orbitals brings, so the crystal may be unstable against one.", "The hull is built from a list of measured and predicted phases of these elements, in the same method. Most of those were relaxed by a learned potential and then loosely by DFT, which in a few left the potential's cell as it was.", "In our tests the cohesive energies of 22 transition metals missed by 0.4 eV per atom on average, and a compound carries its elements' errors in proportion.", "The states at the Fermi level are averaged over about 0.1 eV.", "A label such as Zn1 counts that element's sites, in the structure's order.", "Our list of phases has no other structure of this formula, so none was compared."], "structure": {"cell": {"a": 12.286}, "sites": [["Zr", "24e", 0.2872, 0, 0], ["Zn", "4a", 0, 0, 0], ["Zn", "24d", 0, 0.25, 0.25], ["Zn", "32f", 0.1231, 0.1231, 0.1231], ["Zn", "32f", 0.3326, 0.3326, 0.3326], ["As", "4b", 0.5, 0.5, 0.5]], "relaxed_in": "r²SCAN", "before_relaxation": {"source": "a guess, made by putting other elements into another crystal's structure, and relaxing or resizing it with learned potentials", "space_group": "Fm-3m", "cell": {"a": 12.287}, "sites": [["Zr", "24e", 0.2871, 0, 0], ["Zn", "4a", 0, 0, 0], ["Zn", "24d", 0, 0.25, 0.25], ["Zn", "32f", 0.1235, 0.1235, 0.1235], ["Zn", "32f", 0.3331, 0.3331, 0.3331], ["As", "4b", 0.5, 0.5, 0.5]]}}, "values": {"formation_energy_eV_per_atom": -0.364, "energy_above_hull_meV_per_atom": 0, "cohesive_energy_eV_per_atom": 2.73, "band_gap_eV": 0.0, "states_at_fermi_level_per_eV_per_atom": 0.4, "unenhanced_sommerfeld_coefficient_mJ_per_K2_per_mol_of_atoms": 0.93, "density_g_per_cm3": 7.62, "volume_Å3_per_atom": 15.45, "magnetic_order": "none", "dimensions_of_bonding": 3, "is_polar": false, "nearest_neighbours_Å": {"Zn–Zn": 2.51, "Zr–As": 2.61}, "neighbours": {"Zr": "1 As at 2.61 Å, 12 Zn (4 at 2.94, 4 at 2.96 and 4 at 3.11 Å) and 4 Zr at 3.70 Å [1 more Zn at 3.53 Å]", "Zn1": "8 Zn at 2.62 Å [cube]", "Zn2": "8 Zn (4 at 2.51 and 4 at 2.67 Å) and 4 Zr at 3.11 Å [icosahedron]", "Zn3": "10 Zn (7 at 2.62 to 2.69 and 3 at 3.02 Å) and 3 Zr at 2.94 Å", "Zn4": "9 Zn (3 at 2.51, 3 at 2.69 and 3 at 2.87 Å) and 3 Zr at 2.96 Å [icosahedron]", "As": "6 Zr at 2.61 Å [AsZr₆ octahedron]"}, "lowest_mixture_of_other_formulas": [{"formula": "ZrZn4", "space_group": "Fm-3m", "share_of_atoms": 0.702, "formation_energy_eV_per_atom": -0.284, "structure_is_by_analogy": true}, {"formula": "Zr5Zn39", "space_group": "C2/m", "share_of_atoms": 0.232, "formation_energy_eV_per_atom": -0.203, "structure_is_from": "the Materials Project"}, {"formula": "ZrAs", "space_group": "P6_3/mmc", "share_of_atoms": 0.067, "formation_energy_eV_per_atom": -1.332, "structure_is_from": "the Materials Project"}], "energy_above_that_mixture_meV_per_atom": -28}, "notes_on_the_results": {"notes": ["The formation energy is relative to ω-Zr (lower in r²SCAN than its usual form), hcp Zn and black As (not its usual form).", "The relaxed crystal is itself among the listed phases, one built by analogy with a form of Zr₆Zn₂₃Ge.", "No lower state came from starting with parallel or opposed spins."]}, "run_times": {"relaxation_and_ground_state": ["The learned potential PET-MAD, first guess at the structure, which DFT may not use (30 atoms): 13 s on 4 vCPUs (Intel Xeon).", "r²SCAN single point, 5 runs (30 atoms): from 17 s (4×4×4 k-mesh, light settings) to 41 s (4×4×4 k-mesh, spin-polarised, light settings) on 4 vCPUs (Intel Xeon), summing to 2.9 min.", "r²SCAN single point, 6 runs: from 8 s (30 atoms, 6×6×6 k-mesh) to 33 s (60 atoms, 32 k-points, spin-polarised, light settings) on 16 vCPUs (Intel Xeon), summing to 2.5 min.", "r²SCAN relaxation (30 atoms, 5×5×5 k-mesh, 5 steps): 12 s on 16 vCPUs (Intel Xeon).", "r²SCAN single point with band energies (30 atoms, 5×5×5 k-mesh, bands at 29 k-points): 12 s on 16 vCPUs (Intel Xeon).", "Together these used 58 vCPU-minutes."]}}